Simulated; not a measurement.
{"fragment": "CH3I", "formula": "CH3I", "face": "hexagonal MoSi₂(10-11)", "about": "Part of a network of reactions for the thermal atomic layer deposition of MoSi2 on itself. The slab was cut from the crystal at rev-vdW-DF2's lattice (a = 4.612, c = 6.600 Å), and is 6.8 Å thick, with its lowest 45% of atoms held and Si outermost. In rev-vdW-DF2 it had the lowest surface energy, by only 0.7%, of 24 endings of 6 low-index faces that aren't polar, each in its smallest cell, at chemical potentials midway between those of the film's equilibria with its two neighbouring solids. In rev-vdW-DF2's tests of this slab with Cl, CO and an adatom, a finer k-mesh than the energies' moved an energy of adsorption by up to 0.02 eV (1.5%), a wider cell (where the site was the same) by 0.02 eV (1.3%), and more held layers by 0.03 eV (2.0%), where the percentages are of those energies' mean size. The solid MoSi2 of a cycle's reactions is the usual form, against which this one's static energy is +0.028 eV an atom in rev-vdW-DF2. The film is taken to be this form of the crystal, though it may grow in another, or be amorphous.", "method": "Plane-wave PAW DFT. rev-vdW-DF2 made the structures and vibrations, from starts that learned potentials proposed, and r²SCAN+rVV10, optB88-vdW and RPBE are single points on those structures. optB88-vdW is close kin to rev-vdW-DF2, so their agreement shows little, and RPBE has no dispersion, so it binds large fragments too weakly. A star marks what is adsorbed. Each fragment is alone in its cell on a clean face, where a film that grows is crowded and rough. Energies are electronic, with no zero-point energy unless they say so. The slab is Mo18Si42, with its lowest 27 atoms held, in a cell of 1.07 nm² by 25 Å, with a dipole correction. Its k-mesh is 2×2 shifted for structures and 3×3 for energies, which are extrapolated from a Gaussian smearing of 0.2 eV. Each energy had a search for lower electronic states. rev-vdW-DF2's also tested for a magnet, and the other methods have spin only where it found one. Free molecules and solids were relaxed in rev-vdW-DF2 too, in cells and meshes of their own, and each method has one cutoff for them and the slab. Atoms count as bonded within 1.22 times the sum of their covalent radii plus 0.1 Å, and hollows of different stacking aren't told apart. Wavenumbers are with the slab held still, so by the reduced mass the stretch of a bond to one of its atoms is too low, by up to about half where that atom is much the lighter.", "search": "The learned potential PET-MAD relaxed 40 starts, which were made by docking it at random sites. It then tried 16 changes to the lowest. Another learned potential relaxed 96 more starts. DFT relaxed 5 of the proposed structures.", "known_errors": ["Against 9 binding energies of H, O and small molecules on Ru, Rh and Ir, derived from measurements, the mean absolute error was 0.33 eV (29% of the mean size) in rev-vdW-DF2, 0.49 (43%) in r²SCAN+rVV10, 0.33 (29%) in optB88-vdW and 0.29 (25%) in RPBE. In rev-vdW-DF2, all of them were too strong. RPBE's error is mostly that of NH₃ and two alkanes, which it binds too weakly or not at all. In rev-vdW-DF2, 7 differences between them of over 0.2 eV (0.61 on average) were 25% off, and 100% had the right sign. So rev-vdW-DF2 missed our pass mark (0.2 eV and 25%, with differences under 50% off and 85% right in sign). Trends between faces are barely tested. No measured case had a halogen, a precursor or a large ligand, or was on Mo or a compound.", "A random 75 early fragments were searched again, about three times as hard and from another seed. In rev-vdW-DF2 that found a state over 0.1 eV lower (3% of a mean formation energy) in 6 of them, by at most 0.8 eV. The larger ones among them had had about 50 to 65 starts on PET-MAD, where later ones have 112."], "adsorption_energy_eV": {"reaction": "CH3I(g) → CH3I*", "rev-vdW-DF2": -0.51, "r²SCAN+rVV10": -0.52, "optB88-vdW": -0.55, "RPBE": 0.07, "range": "0.62 eV, 150% of their mean size (0.04 eV without RPBE)", "signs": "differ, but only by RPBE's"}, "formation_energy_eV": {"reaction": "CH4(g) + HI(g) → CH3I* + H2(g)", "rev-vdW-DF2": 0.15, "r²SCAN+rVV10": 0.21, "optB88-vdW": 0.08, "RPBE": 0.81, "range": "0.73 eV, 234% of their mean size (0.13 eV without RPBE)", "signs": "agree"}, "desorption": {"about": "Whole, by detailed balance with an ideal gas, assuming that every collision sticks with no barrier, on 15 sites a nm². It may react sooner. The adsorbate's atoms vibrate harmonically on a rigid slab, with imaginary modes and those under 50 cm⁻¹ raised to that, which understates the entropy of what is loosely bound.", "°C": [200, 300, 400], "rev-vdW-DF2_zero_point_change_on_adsorbing_eV": 0.02, "free_energy_of_adsorption_at_10_Pa_eV": {"rev-vdW-DF2": [0.59, 0.8, 1.01], "r²SCAN+rVV10": [0.57, 0.79, 1.0], "optB88-vdW": [0.54, 0.76, 0.97]}, "log10_rate_constant_per_s": {"rev-vdW-DF2": [10.1, 10.8, 11.3], "r²SCAN+rVV10": [9.9, 10.7, 11.2], "optB88-vdW": [9.6, 10.5, 11.0], "range": [0.5, 0.3, 0.3]}, "unbound_at_this_structure_or_too_weakly_bound_for_a_rate_in": ["RPBE"]}, "in_rev-vdW-DF2": {"bonded": "no bond to the slab", "bonds_to_the_slab_Å": "none, and the nearest contact is 3.04 Å", "own_bonds_Å": {"C1–H2": 1.09, "C1–H3": 1.1, "C1–H4": 1.09, "C1–I5": 2.15}, "bader_charge_e": 0.09, "bader_charges_e": {"C1": -0.17, "H2": 0.06, "H3": 0.07, "H4": 0.06, "I5": 0.08}, "work_function_eV": {"clean": 5.07, "with_it": 4.54}, "largest_move_of_a_slab_atom_Å": 0.02, "wavenumbers_cm-1": "21 30 39 43 82 101 509 869 880 1228 1400 1403 2958 3069 3104", "poses_and_their_eV_above_it_on_the_structures_mesh": [["no bond to the slab", 0.0], ["I to 1 Si", 0.03]], "structure_Å": "C1 0.00 0.00 2.72; H2 -0.36 0.11 3.75; H3 -0.71 0.40 1.99; H4 0.28 -1.03 2.49; I5 1.78 1.19 2.54"}, "run_times": ["a search for a fragment's poses with the learned potential PET-MAD (65 atoms): 126 s on 16 vCPUs (AMD EPYC).", "relaxations with a learned potential, and not DFT (65 atoms): 12 s on one shared H100.", "rev-vdW-DF2 relaxation of a slab, 6 runs (60 to 65 atoms): 35 to 575 s each on 16 vCPUs (Intel Xeon).", "rev-vdW-DF2 single point on a slab, with a search for lower electronic states, 4 runs (60 to 65 atoms): 21 to 280 s each on 16 vCPUs (AMD EPYC, Intel Xeon).", "r²SCAN+rVV10 single point on a slab, with a search for lower electronic states, 2 runs (60 to 65 atoms): 81 to 94 s each on 16 vCPUs (AMD EPYC, Intel Xeon).", "optB88-vdW single point on a slab, with a search for lower electronic states, 2 runs (60 to 65 atoms): 38 to 80 s each on 16 vCPUs (Intel Xeon).", "RPBE single point on a slab, with a search for lower electronic states, 2 runs (60 to 65 atoms): 29 to 33 s each on 16 vCPUs (Intel Xeon).", "rev-vdW-DF2 force constants of an adsorbate by finite differences in the DFT code (65 atoms): 325 s on 16 vCPUs (AMD EPYC)."]}